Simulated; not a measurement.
{"formula": "CdMn3Br8", "space_group": "R-3m", "property": "relaxed structure and formation energy", "method": {"name": "r²SCAN+U+rVV10 (U = 1.7 eV on Mn)", "program": "dft", "known_error": "On oxides and halides with a U in our tests, it missed measured formation enthalpies by 0.03 eV per atom and volumes by 2% on average. Its competing phases and elements may have used any of our builds. Put on one zero, their energies agreed within 0.13 meV per atom in nine of ten, but about one magnetic run in fifty ended in another state."}, "notes": ["A learned potential took the relaxation's first steps, and DFT finished it. No distortion of lower symmetry was looked for, except any that an order of spins or orbitals brings, so the crystal may be unstable against one.", "The hull is built from a list of measured and predicted phases of these elements, in the same method. Most of those were relaxed by a learned potential and then loosely by DFT, which in a few left the potential's cell as it was.", "The energies of the metals with a U, and of O₂, F₂ and Cl₂, each have a shift that is fitted to measured formation enthalpies.", "A label such as Br1 counts that element's sites, in the structure's order.", "The formation energy is relative to hcp Cd, Mn's fitted energy and solid Br₂.", "Our list of phases has no other structure of this formula, so none was compared.", "Its gap is called direct or indirect in the zone of the magnetic cell, which is twice as large as the crystal's primitive cell and folds its bands.", "In our tests on five chlorides and bromides, the gap in r²SCAN with a U was up to 1.5 eV too narrow.", "r²SCAN+U+rVV10 can choose the wrong magnetic order, or give one to a crystal that really has none."], "values": {"formation_energy_eV_per_atom": -1.204, "energy_above_hull_meV_per_atom": 3, "band_gap_eV": 3.12, "gap_is_direct": true, "least_direct_gap_eV": 3.12, "density_g_per_cm3": 4.62, "volume_Å3_per_atom": 27.46, "magnetic_order": "antiferromagnetic", "kind_of_order_is_decided_in_this_method": true, "net_moment_μB_per_formula_unit": 0.0, "dimensions_of_bonding": 2, "is_polar": false, "nearest_neighbours_Å": {"Mn–Br": 2.7, "Cd–Br": 2.76}, "neighbours": {"Cd": "6 Br at 2.76 Å [CdBr₆ octahedron]", "Mn": "6 Br (4 at 2.70 and 2 at 2.71 Å) [MnBr₆ octahedron]", "Br1": "3 Mn at 2.71 Å", "Br2": "2 Mn at 2.70 Å and 1 Cd at 2.76 Å"}, "shortest_distances_of_other_pairs_Å": {"Cd–Mn": 3.89, "Mn–Mn": 3.89}, "lowest_mixture_of_other_formulas": [{"formula": "MnBr2", "space_group": "P-3m1", "share_of_atoms": 0.75, "formation_energy_eV_per_atom": -1.259, "structure_is_from": "the Materials Project"}, {"formula": "CdBr2", "space_group": "P6_3mc", "share_of_atoms": 0.25, "formation_energy_eV_per_atom": -1.048, "structure_is_from": "the Materials Project"}], "energy_above_that_mixture_meV_per_atom": 3}, "structure": {"cell": {"a": 7.788, "c": 18.819}, "sites": [["Cd", "3a", 0, 0, 0], ["Mn", "9e", 0.5, 0, 0], ["Br", "6c", 0, 0, 0.253], ["Br", "18h", 0.1628, 0.8372, 0.5851]], "relaxed_in": "r²SCAN+U+rVV10 (U = 1.7 eV on Mn)", "before_relaxation": {"source": "a calculated one from the Alexandria database", "space_group": "R-3m", "cell": {"a": 7.867, "c": 20.662}, "sites": [["Cd", "3a", 0, 0, 0], ["Mn", "9e", 0.5, 0, 0], ["Br", "6c", 0, 0, 0.2608], ["Br", "18h", 0.1612, 0.8388, 0.5926]]}}, "notes_on_the_results": {"notes": ["Through its 6 Br, Cd shares edges with 6 Mn. Through its 6 Br, Mn shares edges with 2 Cd and 4 Mn.", "The strongest bonds, judged by their lengths, form layers, and the shortest contact between those is Br–Br at 3.89 Å.", "Occupations of the d shells' natural orbitals, out of 1 for each spin, with U = 1.7 eV on Mn: Mn, majority 1.00 × 5 and minority 0.10 × 2, 0.02 × 3."]}, "run_times": {"relaxation_and_ground_state": ["The learned potential PET-OMat, first guess at the structure, which DFT may not use (12 atoms): 8 s on 4 vCPUs (AMD EPYC).", "r²SCAN+U+rVV10 single point, 6 runs (spin-polarised): from 11 s (12 atoms, 3×3×3 k-mesh) to 18 s (12 atoms, 3×3×3 k-mesh, light settings) on 4 vCPUs, summing to 89 s.", "r²SCAN+U+rVV10 single point, 7 runs (spin-polarised, light settings): from 6 s to 15 s (both of those: 24 atoms, 16 k-points) on 16 vCPUs, summing to 69 s.", "r²SCAN+U+rVV10 relaxation, 6 runs (spin-polarised): from 7 s (12 atoms, 5×5×5 k-mesh, 2 steps) to 18 s (12 atoms, 128 k-points, 3 steps) on 16 vCPUs, summing to 68 s.", "r²SCAN+U+rVV10 single point with band energies, 2 runs (24 atoms, 64 k-points, spin-polarised): 11 s (bands at 3 k-points) and 20 s (bands at 26 k-points) on 16 vCPUs (AMD EPYC).", "Together these used 51 vCPU-minutes."]}}